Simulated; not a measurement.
{"fragment": "O", "formula": "O", "covered_by": "O*, 12 in the cell, or 11.8 a nm²", "face": "Ru(0001)", "about": "Part of a network of reactions for the thermal atomic layer deposition of Ru on itself. The slab was cut from the crystal at rev-vdW-DF2's lattice (a = 2.711, c = 4.276 Å), and is 6.4 Å thick, with its lowest 50% of atoms held. In rev-vdW-DF2's tests of this slab with Cl, CO and an adatom, a finer k-mesh than the energies' moved an energy of adsorption by up to 0.01 eV (0.5%), a wider cell (where the site was the same) by 0.01 eV (0.6%), and more held layers by 0.07 eV (3.3%), where the percentages are of those energies' mean size.", "method": "Plane-wave PAW DFT in our DFT code. rev-vdW-DF2 made the structures and vibrations, from starts that learned potentials proposed, and r²SCAN+rVV10, optB88-vdW and RPBE are single points on those structures. optB88-vdW is close kin to rev-vdW-DF2, so their agreement shows little. RPBE has no dispersion, so it binds large fragments too weakly, to the slab and to each other. A star marks what is adsorbed. Energies are electronic, with no zero-point energy unless they say so. PET-MAD ran with D3 dispersion. The slab is Ru64, with its lowest 32 atoms held, in a cell of 1.02 nm² by 20 Å, with a dipole correction. Its k-mesh is 2×2 shifted for structures and 3×3 shifted for energies, which are extrapolated from a Gaussian smearing of 0.2 eV. Each energy had a search for lower electronic states. rev-vdW-DF2's also tested for a magnet, and the other methods have spin only where it found one. In a bond or a structure the slab's atoms are marked (s) and the layer's (l), and z is from the slab's highest atom under the layer alone. Atoms count as bonded within 1.22 times the sum of their covalent radii plus 0.1 Å, and hollows of different stacking aren't told apart. Wavenumbers are with the slab held still, so by the reduced mass the stretch of a bond to one of its atoms is too low, by up to about half where that atom is much the lighter. The layer is held still too, so the stretch of a heavy atom's bond to one of its light atoms can be several times too low. The layer's copies are spectators, and whatever the equation names is added to them. Every structure has that same count, which stay whole on the slab but are arranged anew, and its energy is taken against the layer alone, as its own search arranged it, which needn't be the lowest way. What is added can squeeze the spectators into the rest of a small cell, which can cost more than on a wide face at this coverage. Only a metal atom that is added, bare or in a complex, may bond to spectators, and not if one of its ligands is their like. Any other bond to one counts as another species, and so as another step. Whether such a layer would form, or last at a process's temperature, isn't tested here.", "the_layer_alone_in_rev-vdW-DF2": {"copies_by_their_bonds": {"O to 3 Ru": 12}}, "known_errors": ["Against 9 binding energies of H, O and small molecules on Ru, Rh and Ir, derived from measurements, the mean absolute error was 0.33 eV (29% of the mean size) in rev-vdW-DF2, 0.49 (43%) in r²SCAN+rVV10, 0.33 (29%) in optB88-vdW and 0.29 (25%) in RPBE. In rev-vdW-DF2, all of them were too strong. RPBE's error is mostly that of NH₃ and two alkanes, which it binds too weakly or not at all. In rev-vdW-DF2, 7 differences between them of over 0.2 eV (0.61 on average) were 25% off, and 100% had the right sign. So rev-vdW-DF2 missed our pass mark (0.2 eV and 25%, with differences under 50% off and 85% right in sign). Trends between faces are barely tested. No measured case had a halogen, a precursor or a large ligand, or was on Mo or a compound.", "That check is of clean faces. Among spectators only two values were checked, water's binding among O on Ru and CO's barrier to burning among O on Rh (with 0.44 of a layer, against the measured 0.5), and the mean absolute error was 0.18 eV (20% of the mean size) in rev-vdW-DF2, 0.33 (37%) in r²SCAN+rVV10, 0.18 (21%) in optB88-vdW and 0.27 (30%) in RPBE. These are too few for a pass.", "A lower arrangement may exist. A fragment that is no step's reactant has seldom had such a start.", "Of 161 random states and tops on covered faces, a search twice as long from another seed found one lower by over 0.1 eV for 29 (18%), by 1.12 eV at most, and only a higher one for 25. It found one for 1 of the 2 that had none.", "In 14 random cases with no spin in the narrower cells, VASP's r²SCAN+rVV10 gave the saddles' heights over their two ends within 0.008 eV of this program's on average (1.0% of their mean size), and 0.04 eV at worst."], "search": "The learned potential PET-MAD relaxed 56 starts, and then 32 changes to the lowest. Another learned potential relaxed the lowest again. DFT relaxed 3 of the proposed structures.", "reaction": "H2O(g) → O* + H2(g)", "its_energy_eV": {"covered": {"rev-vdW-DF2": 0.56, "r²SCAN+rVV10": 0.52, "optB88-vdW": 0.54, "RPBE": 0.99, "range": "0.47 eV, 72% of their mean size (0.04 eV without RPBE)", "signs": "agree"}, "clean": {"rev-vdW-DF2": -0.63, "r²SCAN+rVV10": -0.72, "optB88-vdW": -0.68, "RPBE": -0.18}}, "rise_from_the_clean_face_eV": {"rev-vdW-DF2": 1.19, "r²SCAN+rVV10": 1.24, "optB88-vdW": 1.22, "RPBE": 1.17, "range": "0.07 eV, 6% of their mean size (0.05 eV without RPBE)", "signs": "agree"}, "in_rev-vdW-DF2": {"bonded": "O to 3 Ru", "bonded_on_the_clean_face": "O to 3 Ru", "bonds_to_the_slab_Å": {"O1–Ru(s)": [2.02, 2.02, 2.02]}, "bader_charge_e": -0.74, "work_function_eV": {"the_layer_alone": 6.48, "with_it": 6.61}, "wavenumbers_cm-1": "356 357 590", "to_the_nearest_spectators_Å": ["O1–O(l) 3.02", "O1–O(l) 3.05", "O1–O(l) 3.05"], "structure_Å": "O1 0.00 0.00 1.37; Ru(s) -1.26 0.73 -0.04; Ru(s) 0.00 -1.45 -0.04; Ru(s) 1.26 0.73 -0.04; O(l) -2.61 1.51 1.19; O(l) -0.04 -3.05 1.18; O(l) 2.62 1.56 1.18"}, "run_times": ["a search for a fragment's layers with the learned potential PET-MAD (82 atoms): 707 s on 16 vCPUs (AMD EPYC).", "anneals by molecular dynamics, and relaxations with a learned potential, and not DFT (76 atoms): 113 s on one shared H100.", "relaxations with a learned potential, and not DFT, 2 runs (76 to 77 atoms): 1 s each on one shared H100.", "rev-vdW-DF2 relaxation of a slab in our DFT code, 7 runs (76 to 77 atoms): 29 to 43 s each on 16 vCPUs (AMD EPYC).", "rev-vdW-DF2 single point on a slab in our DFT code, with a search for lower electronic states, 4 runs (76 to 77 atoms): 16 to 233 s each on 16 vCPUs (AMD EPYC).", "a search for a fragment's poses with the learned potential PET-MAD (65 atoms): 27 s on 16 vCPUs (AMD EPYC).", "a search for a fragment's poses among spectators with the learned potential PET-MAD (77 atoms): 69 s on 16 vCPUs (AMD EPYC).", "r²SCAN+rVV10 single point on a slab in our DFT code, with a search for lower electronic states, 2 runs (76 to 77 atoms): 106 to 107 s each on 16 vCPUs (AMD EPYC).", "optB88-vdW single point on a slab in our DFT code, with a search for lower electronic states, 2 runs (76 to 77 atoms): 34 to 42 s each on 16 vCPUs (AMD EPYC).", "RPBE single point on a slab in our DFT code, with a search for lower electronic states, 2 runs (76 to 77 atoms): 25 to 26 s each on 16 vCPUs (AMD EPYC).", "rev-vdW-DF2 force constants of an adsorbate by finite differences in our DFT code (77 atoms): 54 s on 16 vCPUs (AMD EPYC)."]}